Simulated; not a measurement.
{"formula": "KNa2AsO4", "space_group": "I-42m", "property": "refractive index and optical absorption", "method": {"name": "r²SCAN by independent particles, moved to HSE06's gap, without excitons, local fields, phonons or spin–orbit coupling", "program": "dft", "known_error": "In our tests on 54 crystals with direct gaps over 1.2 eV, it missed the refractive index measured below the gap by 3% on average, while Abbe numbers were about a quarter too high, and absorption near the edge was often only half the measured."}, "notes": ["The remaining notes are on the crystal's structure and ground state.", "The gap in r²SCAN is typically 20 to 30% too narrow, by our tests."], "structure": {"cell": {"a": 5.728, "c": 7.246}, "sites": [["K", "2a", 0, 0, 0], ["Na", "4d", 0, 0.5, 0.25], ["As", "2b", 0, 0, 0.5], ["O", "8i", 0.1732, 0.1732, 0.368]], "relaxed_in": "r²SCAN", "starting_structure": "a calculated one, made by putting other elements into a structure from the Materials Project or the Crystallography Open Database and relaxing it with the learned potential PET-OMat"}, "values": {"refractive_index_at_long_wavelengths": 1.58, "electronic_permittivity": 2.49, "refractive_index_at_589_nm": 1.6, "refractive_index_at_589_nm_by_polarisation": {"across c": 1.59, "along c": 1.6}, "birefringence_at_long_wavelengths": 0.003, "birefringence_at_589_nm": 0.003, "abbe_number": 52, "onset_of_direct_absorption_at_1_per_μm_eV": 6.06, "onset_above_band_gap_eV": 0.52, "onset_of_direct_absorption_at_10_per_μm_eV": 6.48, "direct_absorption_at_589_nm_per_μm": 0, "efficiency_of_an_ideal_solar_cell_0.5_μm_thick_by_direct_absorption_percent": 0.0}, "ground_state": {"method": "r²SCAN", "program": "dft", "energy_above_hull_meV_per_atom": 0, "magnetic_order": "none"}, "notes_on_the_results": {"notes": ["Every transition is moved up by 1.15 eV, which makes the least direct gap 5.79 eV, as in HSE06. The band gap in HSE06 is 5.54 eV, and without phonons nothing is absorbed between the two.", "The transition across r²SCAN's least direct gap, at Γ, is weak: its Kane energy 2|p|²/m is 0.02 eV, as a mean over polarisations (0.04 across c and 0.00 along c). That is summed over the 2 transitions within about 0.03 eV of the lowest. The first transition at that point whose mean Kane energy is 1 eV or more lies 0.24 eV higher.", "Some polarisation reaches 1 per μm at 6.03 eV, and at 6.16 eV all of them do, a spread of 0.14 eV. By axis, it is first reached at 6.16 eV across c and 6.03 eV along c.", "Up to 13 eV, the mean ε₂, smoothed by 0.1 eV, has peaks of 2.1 at 8.6 eV, 2.1 at 9.2 eV and 2.3 at 11.1 eV.", "The onsets share the error of HSE06's gap. In our tests on crystals other than halides to which it gave 4 to 6 eV, HSE06 missed 14 measured band gaps by 0.4 eV on average, nearly always too narrow, and 28 edges of absorption by as much, either way."]}, "run_times": {"this_property": ["HSE06 single point with band energies (8 atoms, 75 k-points, bands at 4 k-points): 15 s on 16 vCPUs (Intel Xeon).", "r²SCAN single point with independent-particle optics (8 atoms, 5×5×5 k-mesh, 59 bands, k·p interpolation between the k-points): 37 s on 4 vCPUs (AMD EPYC).", "r²SCAN single point with independent-particle optics (8 atoms, 5×5×5 k-mesh, 1 k-point for the optics, 17 empty bands): 7 s on 4 vCPUs (AMD EPYC).", "Together these used 6.9 vCPU-minutes."]}}